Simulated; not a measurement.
{"formula": "C4H6O7Sr", "space_group": "P2_1", "property": "band gap", "method": {"name": "HSE06, without phonons or spin–orbit coupling, but for the values that name the coupling", "program": "dft"}, "notes": ["Coordinates of k are in the reciprocal axes of the conventional cell."], "caution": "The crystal's structure or ground state is in some doubt; see the notes after the results.", "values": {"band_gap_eV": 6.52, "gap_type": "indirect", "valence_top_at": "zone-boundary point k = (0, 0, 0.5)", "conduction_bottom_at": "zone-boundary point k = (0.5, 0, 0)", "least_direct_gap_eV": 6.56, "least_direct_gap_at": "zone-boundary point k = (0.5, 0, 0)", "band_gap_with_spin_orbit_eV": 6.52}, "structure": {"cell": {"a": 6.537, "b": 7.041, "c": 7.748, "beta": 98.17}, "sites": [["Sr", "2a", 0.1062, -0.0011, 0.105], ["H", "2a", 0.0925, 0.1452, 0.4608], ["H", "2a", 0.2144, 0.7451, 0.5362], ["H", "2a", 0.3578, 0.1602, 0.8221], ["H", "2a", 0.3786, 0.2106, 0.4096], ["H", "2a", 0.438, 0.5292, 0.4045], ["H", "2a", 0.5049, 0.0348, 0.9515], ["C", "2a", 0.1465, 0.4929, 0.2514], ["C", "2a", 0.2066, 0.5937, 0.5674], ["C", "2a", 0.2865, 0.4753, 0.4263], ["C", "2a", 0.3512, 0.5556, 0.7373], ["O", "2a", 0.0011, 0.5399, 0.5819], ["O", "2a", 0.0781, 0.344, 0.1744], ["O", "2a", 0.1106, 0.6571, 0.1895], ["O", "2a", 0.2788, 0.4987, 0.8693], ["O", "2a", 0.3043, 0.2867, 0.49], ["O", "2a", 0.3698, 0.0371, 0.8778], ["O", "2a", 0.4583, 0.0803, 0.2676]], "relaxed_in": "r²SCAN+rVV10", "starting_structure": "a measured one from the Crystallography Open Database"}, "ground_state": {"method": "r²SCAN+rVV10", "program": "dft", "energy_above_hull_meV_per_atom": 120, "band_gap_eV": 5.2, "magnetic_order": "none"}, "notes_on_the_results": {"notes": ["Spin–orbit coupling doesn't change the gap in r²SCAN on this structure, and so is taken not to change HSE06's.", "The remaining notes are on the crystal's structure and ground state.", "Learned potentials relaxed some other structures of this formula and put them higher, and DFT didn't calculate them, so one may still be lower."], "on_the_method": {"known_error": "In our tests on 19 crystals other than halides to which it gave over 6 eV, HSE06 missed the measured gap, mostly an edge of absorption, by 0.65 eV on average, and was usually too narrow."}}, "run_times": {"this_property": ["HSE06 single point with band energies (36 atoms, 3×3×3 k-mesh, bands at 9 k-points): 39 s on 16 vCPUs (AMD EPYC).", "r²SCAN single point (36 atoms, 36 k-points): 22 s on 4 vCPUs (AMD EPYC).", "r²SCAN single point (36 atoms, 120 k-points): 17 s on 16 vCPUs (AMD EPYC).", "r²SCAN single point with band energies, 3 runs (36 atoms, 36 k-points): from 12 s (bands at 20 k-points) to 21 s (bands at 74 k-points) on 16 vCPUs (AMD EPYC), summing to 50 s.", "r²SCAN+SOC single point with band energies (36 atoms, 36 k-points, with a search for the band edges over many further k-points): 2.5 min on 16 vCPUs (AMD EPYC).", "Together these used 69 vCPU-minutes.", "Of these, the runs added for a study of the band edges with spin–orbit coupling (methods run: r²SCAN, r²SCAN+SOC) used 59 vCPU-minutes.", "A calculation may also rest on runs that weren't added for it."]}}